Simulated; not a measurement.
{"formula": "Y2CoCrO6", "space_group": "P2_1/c", "property": "electronic permittivity and Born charges", "method": {"name": "HSE06 perturbation theory, with the ions held, on the structure from r²SCAN+U (U = 2.3 eV on Co and 1 eV on Cr), in its magnetic order", "program": "dft", "known_error": "In our tests of HSE06 on 15 magnetic insulators, beside four in which it gave no value or didn't finish, the electronic permittivity was typically 6% from the measured one, and no crystal's mean error was much over 10%, except in two compounds of Eu, whose values were 20 and 51% too high."}, "notes": ["The indices and the reflectance, at normal incidence, hold well below the gap and above the vibrations, and the polarisability is by Clausius and Mossotti's relation. A single permittivity is a mean over directions, and the single index and the reflectance follow from the mean electronic permittivity. The principal indices are listed lowest first, and the birefringence is their spread.", "Tensors have x along a and y in the plane of a and b, and a Born tensor is that of the atom at its site's listed position, with a row for each direction of the field. An element's sites are numbered in the structure's order.", "The structure's stability wasn't tested in HSE06.", "The remaining notes are on the crystal's structure and ground state.", "In our tests on oxides, the gap in r²SCAN with a U missed measured ones by 0.5 eV on average, and was about as often too wide as too narrow.", "r²SCAN+U can choose the wrong magnetic order, or give one to a crystal that really has none."], "structure": {"cell": {"a": 5.2, "b": 5.484, "c": 9.079, "beta": 124.72}, "sites": [["Y", "4e", 0.2317, 0.0681, 0.7497], ["Co", "2a", 0, 0, 0], ["Cr", "2d", 0.5, 0, 0.5], ["O", "4e", 0.1398, 0.2013, 0.4478], ["O", "4e", 0.2509, 0.6965, 0.4485], ["O", "4e", 0.3482, 0.0315, 0.2466]], "relaxed_in": "r²SCAN+U (U = 2.3 eV on Co and 1 eV on Cr)", "starting_structure": "a guess, made by putting other elements into another crystal's structure, and relaxing or resizing it with learned potentials"}, "values": {"electronic_permittivity": 5.05, "refractive_index": 2.25, "principal_refractive_indices": [2.231, 2.241, 2.269], "birefringence": 0.038, "reflectance_below_the_gap": 0.147, "electronic_polarisability_Å3_per_formula_unit": 14.6, "electronic_permittivity_tensor": [[5.02, 0, 0.01], [0, 5.15, 0], [0.01, 0, 4.98]], "born_charges_e": [{"site": "Y", "mean": 3.87, "tensor": [[3.97, 0.24, -0.04], [0.17, 3.92, -0.03], [0.02, -0.07, 3.72]]}, {"site": "Co", "mean": 2.77, "tensor": [[2.63, 0.2, -0.21], [-0.11, 2.9, 0.12], [0.21, 0.14, 2.78]]}, {"site": "Cr", "mean": 3.44, "tensor": [[3.29, 0.4, 0.55], [-0.33, 3.59, -0.14], [-0.45, -0.31, 3.45]]}, {"site": "O1", "mean": -2.33, "tensor": [[-2.46, 0.63, 0.12], [0.7, -2.7, -0.1], [0.12, -0.1, -1.82]]}, {"site": "O2", "mean": -2.33, "tensor": [[-2.46, -0.71, -0.18], [-0.64, -2.7, -0.14], [-0.06, -0.07, -1.81]]}, {"site": "O3", "mean": -2.32, "tensor": [[-2.01, 0.29, -0.06], [0.34, -1.75, -0.03], [0.04, 0.05, -3.21]]}]}, "ground_state": {"method": "r²SCAN+U", "program": "dft", "energy_above_hull_meV_per_atom": 6, "magnetic_order": "ferromagnetic"}, "run_times": {"this_property": ["HSE06 single point (20 atoms, 24 k-points, spin-polarised): 3.8 min on 16 vCPUs (AMD EPYC).", "HSE06 DFPT permittivity and Born charges with their ground state (20 atoms, 24 k-points, further k-points of its own for the field's response, spin-polarised): 3.9 min on 32 vCPUs (AMD EPYC).", "Together these used 3.1 vCPU-hours."]}}